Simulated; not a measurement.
{"formula": "Pt7Ge2Sb", "space_group": "I4/mmm", "property": "orbital make-up of the electronic states", "method": {"name": "r²SCAN, with Löwdin's projections of the states", "program": "our DFT code", "known_error": "In our tests on 61 crystals, our DFT code and VASP agreed within 0.05 eV on a centre and 1 point on a share nine times in ten, but another choice of orbitals often changes a share by 10 to 60% of itself, and typically moves a centre by 0.1 eV, or by 0.3 for an early metal's d and 0.7 for a metal's p."}, "notes": ["Our DFT code projects the states on free atoms' orbitals, made orthogonal by Löwdin's method, and our own script averages over energy, so counts and shares are approximate.", "A shell's centre is the mean energy of the middle 80% of its filled states, over all its element's atoms, and its marks are the means around their 10% and 90% points. Its count includes its share of the bonds, so a formally empty shell has one too.", "Energies are from the Fermi level, and states are counted down to −12 eV, or −17 for Ge 4s, Ge 4p, Sb 5s and Sb 5p. A shell may have gaps between its marks, so its centre is a mean and needn't be a level. Weight in a distant band can pull a mark far out, and the centre too.", "Densities of states are of both spins, and are converged to about 5%, except beside narrow peaks and in dips. Those at the Fermi level are averaged over about 0.1 eV, so beside a steep edge they take in its tail.", "The rest of the states lies in shells that aren't named, such as most elements' outer s, or in no orbital, as between the atoms. Most metals' empty p shells aren't projected on, so their neighbours' counts and shares take in part of that weight.", "These states are calculated without spin–orbit coupling, which would split Pt 5d and Sb 5p."], "values": {"filled_shells": {"Pt 5d": {"electrons_per_atom": 9.0, "centre_eV": -3.55, "lower_mark_eV": -6.1, "upper_mark_eV": -1.5}, "Ge 4s": {"electrons_per_atom": 1.4, "centre_eV": -10.22, "lower_mark_eV": -11.6, "upper_mark_eV": -3.3}, "Ge 4p": {"electrons_per_atom": 2.8, "centre_eV": -5.1, "lower_mark_eV": -7.3, "upper_mark_eV": -1.5}, "Sb 5s": {"electrons_per_atom": 1.7, "centre_eV": -10.13, "lower_mark_eV": -12.3, "upper_mark_eV": -1.6}, "Sb 5p": {"electrons_per_atom": 3.1, "centre_eV": -5.64, "lower_mark_eV": -7.8, "upper_mark_eV": -1.6}}, "states_at_the_fermi_level_per_eV_per_atom": 0.29, "mean_states_per_eV_per_atom_in_ranges_from_the_fermi_level": {"−1.5 to 0 eV": 0.51, "−0.3 to 0 eV": 0.35, "0 to 0.3 eV": 0.25, "0 to 1.5 eV": 0.4}, "shares_at_the_fermi_level_percent": {"Pt 5d": 59, "Ge 4p": 12, "Sb 5p": 8, "Ge 4s": 4, "Sb 5s": 3, "the rest": 14}, "states_at_the_fermi_level_per_eV_per_atom_of_its_element": {"Pt 5d": 0.24, "Ge 4s": 0.06, "Ge 4p": 0.17, "Sb 5s": 0.085, "Sb 5p": 0.22}}, "structure": {"cell": {"a": 3.98, "c": 20.964}, "sites": [["Pt", "2a", 0, 0, 0], ["Pt", "4d", 0, 0.5, 0.25], ["Pt", "8g", 0, 0.5, 0.1016], ["Ge", "4e", 0, 0, 0.1755], ["Sb", "2b", 0, 0, 0.5]], "relaxed_in": "r²SCAN", "starting_structure": "a calculated one from the Alexandria database"}, "ground_state": {"method": "r²SCAN", "program": "our DFT code", "energy_above_hull_meV_per_atom": 36, "magnetic_order": "none"}, "notes_on_the_results": {"notes": ["Within 1.5 eV of the Fermi level the density of states, per eV and atom and averaged over about 0.1 eV, is highest (0.84) at the lower end of that range. Within 1.5 eV of the Fermi level it is lowest (0.24) at +0.20 eV."]}, "run_times": {"this_property": ["Our DFT code, r²SCAN single point with density of states (10 atoms, 9×9×9 k-mesh, 17×17×17 k-mesh for the density of states): 34 s on 16 vCPUs (AMD EPYC)."]}}